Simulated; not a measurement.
{"pair": "Cr–Ta", "atomic_numbers": [24, 73], "series": ["Short-range repulsion between Cr and another atom", "Short-range repulsion between Ta and another atom"], "about": "The energy of two neutral atoms as they're pushed together, over that of the separate atoms in the same method. It sets how an ion scatters and slows in plasma etching, sputtering and implantation. Each value is that of the lowest electronic state found with the nuclei at rest. A real collision can be too fast to stay in that state, and can eject electrons, and in a solid the neighbours change the last few eV.", "method": "All-electron calculations in PySCF, spin-unrestricted, with scalar relativity (spin-free X2C), Gaussian nuclei, density fitting and no spin–orbit coupling. The basis is Dyall's uncontracted all-electron triple-zeta one, to which we added even-tempered diffuse functions, and d and f functions in its gaps. It has no counterpoise correction. Of the functionals, r²SCAN is the main one, and only ωB97M-V has a term for dispersion.", "search": "At each distance r²SCAN searched the spins and the numbers of filled σ, π, δ and φ orbitals, in the like double-zeta basis, with real orbitals and the symmetry C2v. It moved one electron at a time, tried the neighbouring distances' configurations and orbitals, and tried opposite spins on the two atoms. The other methods ranked up to twelve of its configurations within 2 eV of its lowest, in that basis. Its own lowest few and each of theirs were then run in the triple-zeta basis, where each method gives its lowest. They all start from r²SCAN's orbitals, so they can miss a state that it puts higher or lacks, as where Hartree–Fock would part the two spins further, or slide into another of the same symmetry. No solution's stability was tested, so one may be a saddle point, and too high. For each free atom, up to eight within 2 eV were run in every method. A d-block atom was also run from every high-spin filling of its s and d orbitals, and of their hybrids. Under about 100 eV, Hartree–Fock then made a like search of its own for the pair, and gives the lower of its two results. MP2 and CCSD(T) weren't run on that search's states.", "correlated_methods": "CCSD(T) is unrestricted MP2 in the triple-zeta basis, plus the difference between CCSD(T) and MP2 in the double-zeta one, without its highest empty orbitals. For the pair it's the lowest over the configurations that are lowest in r²SCAN, ωB97M-V or MP2. A run with an amplitude over 0.6 has broken down, and isn't counted, for the pair or for an atom. CCSD(T) also needs the same Hartree–Fock determinant in both bases. So under 100 eV it isn't given where a jump in the difference between their MP2 correlation energies suggests otherwise, as at about 0.2% of points. MP2 and CCSD(T) correlate the outer 41 of the 97 electrons, and are given only at distances where a gap still lies between those and the rest. In MP2 tests of four heavy pairs that freeze shallow shells, that raised the repulsion by up to 4% at 20 to 110 eV, and by up to 16% at a few eV.", "formulas": "ZBL, Kr–C and Molière aren't calculations of this pair. They're the general screened Coulomb formulas that simulators of sputtering and implantation use, with the last two on Firsov's screening length, as in SDTrimSP's manual (Mutzke et al., report IPP 2019-02).", "numerical_checks": "A sample of 89 pairs was searched again, about twice as widely. Atoms with open d shells are the hardest to search, and there is one such atom in 39 of those pairs, and two in 14. Of the sample's 1845 distances, the second search was over 0.05 eV lower at 5 (at worst by 0.08 eV, for Mg–La at 2.2 Å, or 4% of its energy of 2.11 eV), and the first at 4 (at worst by 0.12 eV, for Br–Zr at 2 Å, or 7.1% of its energy of -1.67 eV). At 24 test geometries of 12 pairs, a much finer grid, exact integrals on the same density, and dropping fewer nearly dependent functions each moved r²SCAN's repulsion by at most 0.004 eV, and at most 0.7%.", "lab_check": "This sort of pair hasn't been checked against measurements, which we have only for pairs of noble gases. Pairs of noble gases missed our check against 26 curves of 14 pairs, which were fitted to the scattering of fast beams between 1954 and 1974, and mostly come from one review (Leonas, Sov. Phys. Usp. 15, 266 (1973)). At the middles of those curves, from 0.4 to 78 eV, r²SCAN's closest approach is off by a mean 5.4% (the mark was 5%, the signed mean is +3.7% and the worst 13%), CCSD(T)'s by 5.4% and the ZBL formula's by 9.7%. In its changes between pairs, of a mean 0.61 Å, r²SCAN is off by 21% (the mark was a third), with the right sign in 219 of the 222 over 0.1 Å.", "doubts": ["All the methods lack spin–orbit coupling, which is strong in Ta. In rough tests of six pairs with W, Pt, Pb or Bi (smeared r²SCAN without spin, in the double-zeta basis), it raised the repulsion by 8 to 48% at 2 to 5 eV, and moved it by up to 5% near 35 eV, and by at most 0.6% over 200 eV. So the last few eV are probably too low, and the free atom's spin needn't be the real one's.", "Some of these results are doubtful; see the notes after them."], "free_atoms_in_r²SCAN": {"Cr": {"spin": 6, "highest_filled_level_eV": -3.82}, "Ta": {"spin": 3, "highest_filled_level_eV": -4.72}}, "energies_eV": [{"distance_Å": 0.3, "r²SCAN": 9699.2, "LDA": 9680.7, "PBE0": 9694.3, "ωB97M-V": 9698.7, "Hartree–Fock": 9699.3, "ZBL": 10610.4, "Kr–C": 9870.1, "Molière": 10535.1}, {"distance_Å": 0.35, "r²SCAN": 6451.9, "LDA": 6436.2, "PBE0": 6448.2, "ωB97M-V": 6452.0, "Hartree–Fock": 6453.6, "ZBL": 7101.1, "Kr–C": 6580.6, "Molière": 7355.0}, {"distance_Å": 0.4, "r²SCAN": 4380.1, "LDA": 4367.0, "PBE0": 4377.3, "ωB97M-V": 4379.9, "Hartree–Fock": 4382.0, "MP2": 4374.5, "CCSD(T)": 4376.5, "ZBL": 4919.3, "Kr–C": 4531.4, "Molière": 5293.7}, {"distance_Å": 0.45, "r²SCAN": 3041.8, "LDA": 3030.9, "PBE0": 3039.9, "ωB97M-V": 3041.8, "Hartree–Fock": 3044.5, "MP2": 3035.2, "CCSD(T)": 3037.9, "ZBL": 3503.2, "Kr–C": 3202.8, "Molière": 3893.5}, {"distance_Å": 0.5, "r²SCAN": 2168.4, "LDA": 2159.1, "PBE0": 2167.1, "ωB97M-V": 2168.6, "Hartree–Fock": 2171.8, "MP2": 2161.9, "CCSD(T)": 2165.0, "ZBL": 2551.3, "Kr–C": 2313.2, "Molière": 2909.6}, {"distance_Å": 0.6, "r²SCAN": 1169.9, "LDA": 1162.6, "PBE0": 1169.5, "ωB97M-V": 1170.7, "Hartree–Fock": 1175.6, "MP2": 1163.8, "CCSD(T)": 1167.8, "ZBL": 1425.9, "Kr–C": 1270.9, "Molière": 1680.6}, {"distance_Å": 0.7, "r²SCAN": 649.3, "LDA": 643.1, "PBE0": 649.5, "ωB97M-V": 650.6, "Hartree–Fock": 657.6, "MP2": 642.5, "CCSD(T)": 648.0, "ZBL": 840.0, "Kr–C": 736.2, "Molière": 1001.4}, {"distance_Å": 0.8, "r²SCAN": 362.1, "LDA": 357.1, "PBE0": 362.6, "ωB97M-V": 363.4, "Hartree–Fock": 370.4, "MP2": 355.9, "CCSD(T)": 361.1, "ZBL": 514.5, "Kr–C": 443.3, "Molière": 609.8}, {"distance_Å": 0.9, "r²SCAN": 205.9, "LDA": 201.6, "PBE0": 206.4, "ωB97M-V": 207.1, "Hartree–Fock": 214.1, "MP2": 200.1, "CCSD(T)": 205.3, "ZBL": 324.9, "Kr–C": 274.6, "Molière": 377.3}, {"distance_Å": 1.0, "r²SCAN": 119.1, "LDA": 115.1, "PBE0": 119.6, "ωB97M-V": 120.2, "Hartree–Fock": 127.6, "MP2": 113.5, "CCSD(T)": 118.7, "ZBL": 210.5, "Kr–C": 173.7, "Molière": 236.4}, {"distance_Å": 1.1, "r²SCAN": 68.88, "LDA": 65.12, "PBE0": 69.45, "ωB97M-V": 69.96, "Hartree–Fock": 77.94, "MP2": 63.03, "CCSD(T)": 68.52, "ZBL": 139.4, "Kr–C": 111.7, "Molière": 149.7}, {"distance_Å": 1.2, "r²SCAN": 38.95, "LDA": 35.27, "PBE0": 39.57, "ωB97M-V": 40.04, "Hartree–Fock": 48.52, "MP2": 32.54, "CCSD(T)": 38.61, "ZBL": 94.16, "Kr–C": 72.66, "Molière": 95.51}, {"distance_Å": 1.3, "r²SCAN": 20.99, "LDA": 17.38, "PBE0": 21.7, "ωB97M-V": 22.16, "Hartree–Fock": 31.03, "MP2": 13.81, "CCSD(T)": 20.65, "ZBL": 64.74, "Kr–C": 47.73, "Molière": 61.39}, {"distance_Å": 1.4, "r²SCAN": 10.47, "LDA": 6.93, "PBE0": 11.29, "ωB97M-V": 11.75, "Hartree–Fock": 20.48, "MP2": 2.209, "CCSD(T)": 10.1, "ZBL": 45.25, "Kr–C": 31.59, "Molière": 39.69}, {"distance_Å": 1.5, "r²SCAN": 4.609, "LDA": 1.139, "PBE0": 5.56, "ωB97M-V": 6.043, "Hartree–Fock": 13.83, "MP2": -4.808, "CCSD(T)": 4.218, "ZBL": 32.1, "Kr–C": 21.04, "Molière": 25.79}, {"distance_Å": 1.6, "r²SCAN": 1.554, "LDA": -1.781, "PBE0": 2.519, "ωB97M-V": 3.035, "Hartree–Fock": 9.556, "MP2": -8.701, "CCSD(T)": 1.293, "ZBL": 23.08, "Kr–C": 14.08, "Molière": 16.84}, {"distance_Å": 1.8, "r²SCAN": -1.26, "LDA": -4.188, "PBE0": -0.35, "ωB97M-V": 0.211, "Hartree–Fock": 4.898, "MP2": -0.383, "CCSD(T)": -0.985, "ZBL": 12.37, "Kr–C": 6.391, "Molière": 7.255}, {"distance_Å": 2.0, "r²SCAN": -1.768, "LDA": -4.066, "PBE0": -1.036, "ωB97M-V": -0.469, "Hartree–Fock": 2.654, "MP2": 0.042, "CCSD(T)": -1.373, "ZBL": 6.893, "Kr–C": 2.939, "Molière": 3.165}], "closest_approach": {"about": "The turning point of a head-on collision with that energy in the centre-of-mass frame, by interpolating each method's energies.", "values": [{"energy_eV": 1, "distance_Å": {"r²SCAN": 1.625, "LDA": 1.504, "PBE0": 1.675, "ωB97M-V": 1.712, "MP2": 1.414, "CCSD(T)": 1.615, "ZBL": 2.733, "Kr–C": 2.282, "Molière": 2.282}, "formulas'_errors_in_%_of_r²SCAN's_distance": {"ZBL": 68.2, "Kr–C": 40.4, "Molière": 40.4}, "of_the_methods_but_Hartree–Fock": {"spread_in_%_of_r²SCAN's_distance": 18.3, "against_ZBL": "all stop the atoms closer together"}}, {"energy_eV": 3, "distance_Å": {"r²SCAN": 1.545, "LDA": 1.46, "PBE0": 1.58, "ωB97M-V": 1.601, "Hartree–Fock": 1.959, "MP2": 1.391, "CCSD(T)": 1.534, "ZBL": 2.304, "Kr–C": 1.995, "Molière": 2.013}, "formulas'_errors_in_%_of_r²SCAN's_distance": {"ZBL": 49.1, "Kr–C": 29.1, "Molière": 30.3}, "of_the_methods_but_Hartree–Fock": {"spread_in_%_of_r²SCAN's_distance": 13.6, "against_ZBL": "all stop the atoms closer together"}}, {"energy_eV": 10, "distance_Å": {"r²SCAN": 1.406, "LDA": 1.364, "PBE0": 1.418, "ωB97M-V": 1.425, "Hartree–Fock": 1.587, "MP2": 1.328, "CCSD(T)": 1.401, "ZBL": 1.871, "Kr–C": 1.686, "Molière": 1.723}, "formulas'_errors_in_%_of_r²SCAN's_distance": {"ZBL": 33.1, "Kr–C": 19.9, "Molière": 22.6}, "of_the_methods_but_Hartree–Fock": {"spread_in_%_of_r²SCAN's_distance": 6.9, "against_ZBL": "all stop the atoms closer together"}}, {"energy_eV": 30, "distance_Å": {"r²SCAN": 1.243, "LDA": 1.224, "PBE0": 1.247, "ωB97M-V": 1.25, "Hartree–Fock": 1.308, "MP2": 1.211, "CCSD(T)": 1.242, "ZBL": 1.52, "Kr–C": 1.413, "Molière": 1.465}, "formulas'_errors_in_%_of_r²SCAN's_distance": {"ZBL": 22.3, "Kr–C": 13.6, "Molière": 17.8}, "of_the_methods_but_Hartree–Fock": {"spread_in_%_of_r²SCAN's_distance": 3.1, "against_ZBL": "all stop the atoms closer together"}}, {"energy_eV": 100, "distance_Å": {"r²SCAN": 1.032, "LDA": 1.025, "PBE0": 1.033, "ωB97M-V": 1.034, "Hartree–Fock": 1.049, "MP2": 1.022, "CCSD(T)": 1.031, "ZBL": 1.184, "Kr–C": 1.125, "Molière": 1.19}, "formulas'_errors_in_%_of_r²SCAN's_distance": {"ZBL": 14.8, "Kr–C": 9.0, "Molière": 15.3}, "of_the_methods_but_Hartree–Fock": {"spread_in_%_of_r²SCAN's_distance": 1.2, "against_ZBL": "all stop the atoms closer together"}}, {"energy_eV": 300, "distance_Å": {"r²SCAN": 0.833, "LDA": 0.83, "PBE0": 0.833, "ωB97M-V": 0.834, "Hartree–Fock": 0.838, "MP2": 0.829, "CCSD(T)": 0.832, "ZBL": 0.918, "Kr–C": 0.881, "Molière": 0.949}, "formulas'_errors_in_%_of_r²SCAN's_distance": {"ZBL": 10.2, "Kr–C": 5.8, "Molière": 13.9}, "of_the_methods_but_Hartree–Fock": {"spread_in_%_of_r²SCAN's_distance": 0.5, "against_ZBL": "all stop the atoms closer together"}}, {"energy_eV": 1000, "distance_Å": {"r²SCAN": 0.626, "LDA": 0.625, "PBE0": 0.626, "ωB97M-V": 0.627, "Hartree–Fock": 0.627, "MP2": 0.625, "CCSD(T)": 0.626, "ZBL": 0.666, "Kr–C": 0.643, "Molière": 0.7}, "formulas'_errors_in_%_of_r²SCAN's_distance": {"ZBL": 6.3, "Kr–C": 2.6, "Molière": 11.8}, "of_the_methods_but_Hartree–Fock": {"spread_in_%_of_r²SCAN's_distance": 0.2, "against_ZBL": "all stop the atoms closer together"}}, {"energy_eV": 3000, "distance_Å": {"r²SCAN": 0.452, "LDA": 0.4515, "PBE0": 0.4519, "ωB97M-V": 0.452, "Hartree–Fock": 0.4521, "MP2": 0.4517, "CCSD(T)": 0.4518, "ZBL": 0.4741, "Kr–C": 0.4598, "Molière": 0.4946}, "formulas'_errors_in_%_of_r²SCAN's_distance": {"ZBL": 4.9, "Kr–C": 1.7, "Molière": 9.4}, "of_the_methods_but_Hartree–Fock": {"spread_in_%_of_r²SCAN's_distance": 0.1, "against_ZBL": "all stop the atoms closer together"}}]}, "momentum_transfer_cross_section": {"about": "The classical scattering integral of 1 − cos θ over the impact area, at that energy in the centre-of-mass frame, by our own quadrature. A calculated curve counts only where it's positive, so the pair's attraction is left out. The nuclear stopping is the energy that the moving atom loses to one at rest, integrated over the impact area, and so is that area times half its loss in a head-on collision. It's for the elements' mean masses, and leaves out electronic stopping.", "values": [{"energy_eV": 100, "area_Å²": {"r²SCAN": 3.79, "LDA": 3.74, "PBE0": 3.79, "ωB97M-V": 3.79, "MP2": 3.72, "CCSD(T)": 3.78, "ZBL": 5.12, "Kr–C": 4.57, "Molière": 5.04}, "formulas'_errors_in_%_of_r²SCAN's_area": {"ZBL": 35.0, "Kr–C": 20.7, "Molière": 33.0}, "nuclear_stopping": {"Cr on Ta": {"energy_in_the_laboratory_eV": 129, "eV_Å²": {"r²SCAN": 169.0, "ZBL": 228.0}}, "Ta on Cr": {"energy_in_the_laboratory_eV": 448, "eV_Å²": {"r²SCAN": 589.0, "ZBL": 795.0}}}}, {"energy_eV": 300, "area_Å²": {"r²SCAN": 2.53, "LDA": 2.52, "PBE0": 2.53, "ωB97M-V": 2.54, "MP2": 2.52, "CCSD(T)": 2.53, "ZBL": 3.14, "Kr–C": 2.89, "Molière": 3.3}, "formulas'_errors_in_%_of_r²SCAN's_area": {"ZBL": 24.0, "Kr–C": 13.9, "Molière": 30.2}, "nuclear_stopping": {"Cr on Ta": {"energy_in_the_laboratory_eV": 386, "eV_Å²": {"r²SCAN": 339.0, "ZBL": 421.0}}, "Ta on Cr": {"energy_in_the_laboratory_eV": 1344, "eV_Å²": {"r²SCAN": 1180.0, "ZBL": 1460.0}}}}, {"energy_eV": 1000, "area_Å²": {"r²SCAN": 1.49, "LDA": 1.49, "PBE0": 1.49, "ωB97M-V": 1.49, "MP2": 1.49, "CCSD(T)": 1.49, "ZBL": 1.71, "Kr–C": 1.59, "Molière": 1.88}, "formulas'_errors_in_%_of_r²SCAN's_area": {"ZBL": 15.1, "Kr–C": 7.0, "Molière": 26.4}, "nuclear_stopping": {"Cr on Ta": {"energy_in_the_laboratory_eV": 1287, "eV_Å²": {"r²SCAN": 665.0, "ZBL": 766.0}}, "Ta on Cr": {"energy_in_the_laboratory_eV": 4480, "eV_Å²": {"r²SCAN": 2320.0, "ZBL": 2660.0}}}}, {"energy_eV": 3000, "area_Å²": {"r²SCAN": 0.817, "LDA": 0.815, "PBE0": 0.816, "ωB97M-V": 0.817, "MP2": 0.816, "CCSD(T)": 0.816, "ZBL": 0.905, "Kr–C": 0.849, "Molière": 1.0}, "formulas'_errors_in_%_of_r²SCAN's_area": {"ZBL": 10.9, "Kr–C": 3.9, "Molière": 22.6}, "nuclear_stopping": {"Cr on Ta": {"energy_in_the_laboratory_eV": 3862, "eV_Å²": {"r²SCAN": 1090.0, "ZBL": 1210.0}}, "Ta on Cr": {"energy_in_the_laboratory_eV": 13440, "eV_Å²": {"r²SCAN": 3810.0, "ZBL": 4220.0}}}}]}, "electronic_states": {"about": "In r²SCAN. The screening is the energy as a share of the bare nuclei's repulsion. The spin is the excess of electrons with one spin over those with the other, or 2S. Where S² is well over S(S + 1), the determinant mixes several spin states, and its spin needn't be the true ground state's. Other methods' spins are given where their lowest configuration's differs. A dipole is positive if the second atom's end is. The next configuration's energy is over the lowest's, and is given only where one that was run lies within 1 eV. It has to differ in its numbers of σ, π, δ or φ electrons, or of doubly filled orbitals.", "values": [{"distance_Å": 0.3, "screening": 0.115, "electrons": "35 σ, 42 π, 16 δ, 4 φ", "spin": 3, "S²": 3.76, "highest_filled_level_eV": -5.55, "dipole_D": -0.24, "next_configuration_eV": 0.72, "starts_tried": 11}, {"distance_Å": 0.35, "screening": 0.0895, "electrons": "35 σ, 42 π, 16 δ, 4 φ", "spin": 3, "S²": 3.76, "highest_filled_level_eV": -5.45, "dipole_D": 0.76, "next_configuration_eV": 0.89, "starts_tried": 17}, {"distance_Å": 0.4, "screening": 0.0694, "electrons": "35 σ, 42 π, 16 δ, 4 φ", "spin": 3, "S²": 3.76, "highest_filled_level_eV": -4.68, "dipole_D": 0.62, "spin_in_other_methods": {"LDA": 1, "PBE0": 1, "ωB97M-V": 1, "MP2": 1, "CCSD(T)": 1}, "next_configuration_eV": 0.03, "starts_tried": 19}, {"distance_Å": 0.45, "screening": 0.0543, "electrons": "36 σ, 41 π, 16 δ, 4 φ", "spin": 1, "S²": 0.76, "highest_filled_level_eV": -3.03, "dipole_D": -2.32, "next_configuration_eV": 0.11, "starts_tried": 19}, {"distance_Å": 0.5, "screening": 0.043, "electrons": "37 σ, 40 π, 16 δ, 4 φ", "spin": 1, "S²": 0.75, "highest_filled_level_eV": -3.22, "dipole_D": 1.1, "next_configuration_eV": 0.43, "starts_tried": 9}, {"distance_Å": 0.6, "screening": 0.0278, "electrons": "37 σ, 40 π, 16 δ, 4 φ", "spin": 1, "S²": 0.75, "highest_filled_level_eV": -2.6, "dipole_D": 2.82, "next_configuration_eV": 0.36, "starts_tried": 8}, {"distance_Å": 0.7, "screening": 0.018, "electrons": "37 σ, 40 π, 16 δ, 4 φ", "spin": 1, "S²": 0.75, "highest_filled_level_eV": -2.34, "dipole_D": 3.0, "next_configuration_eV": 0.56, "starts_tried": 6}, {"distance_Å": 0.8, "screening": 0.0115, "electrons": "37 σ, 40 π, 16 δ, 4 φ", "spin": 1, "S²": 0.75, "highest_filled_level_eV": -2.83, "dipole_D": -0.92, "starts_tried": 6}, {"distance_Å": 0.9, "screening": 0.00735, "electrons": "37 σ, 40 π, 16 δ, 4 φ", "spin": 1, "S²": 0.75, "highest_filled_level_eV": -2.98, "dipole_D": -1.19, "starts_tried": 6}, {"distance_Å": 1.0, "screening": 0.00472, "electrons": "37 σ, 40 π, 16 δ, 4 φ", "spin": 1, "S²": 0.75, "highest_filled_level_eV": -3.01, "dipole_D": -1.17, "starts_tried": 6}, {"distance_Å": 1.1, "screening": 0.003, "electrons": "37 σ, 40 π, 16 δ, 4 φ", "spin": 1, "S²": 0.75, "highest_filled_level_eV": -3.06, "dipole_D": -1.21, "starts_tried": 6}, {"distance_Å": 1.2, "screening": 0.00185, "electrons": "37 σ, 40 π, 16 δ, 4 φ", "spin": 1, "S²": 0.75, "highest_filled_level_eV": -3.16, "dipole_D": -1.33, "starts_tried": 24}, {"distance_Å": 1.3, "screening": 0.00108, "electrons": "37 σ, 40 π, 16 δ, 4 φ", "spin": 1, "S²": 0.75, "highest_filled_level_eV": -3.35, "dipole_D": -1.47, "starts_tried": 28}, {"distance_Å": 1.4, "screening": 0.000581, "electrons": "37 σ, 40 π, 16 δ, 4 φ", "spin": 1, "S²": 0.75, "highest_filled_level_eV": -3.6, "dipole_D": -1.54, "starts_tried": 28}, {"distance_Å": 1.5, "screening": 0.000274, "electrons": "37 σ, 40 π, 16 δ, 4 φ", "spin": 1, "S²": 0.76, "highest_filled_level_eV": -3.65, "dipole_D": -1.52, "next_configuration_eV": 0.62, "starts_tried": 29}, {"distance_Å": 1.6, "screening": 9.85e-05, "electrons": "38 σ, 40 π, 15 δ, 4 φ", "spin": 1, "S²": 0.96, "highest_filled_level_eV": -4.04, "dipole_D": -1.22, "next_configuration_eV": 0.08, "starts_tried": 39}, {"distance_Å": 1.8, "screening": -8.99e-05, "electrons": "38 σ, 40 π, 15 δ, 4 φ", "spin": 1, "S²": 1.62, "highest_filled_level_eV": -3.86, "dipole_D": -1.06, "spin_in_other_methods": {"MP2": 3}, "next_configuration_eV": 0.86, "starts_tried": 34}, {"distance_Å": 2.0, "screening": -0.00014, "electrons": "38 σ, 40 π, 15 δ, 4 φ", "spin": 1, "S²": 2.47, "highest_filled_level_eV": -3.71, "dipole_D": -0.85, "next_configuration_eV": 0.55, "starts_tried": 42}]}, "convergence_with_the_basis": [{"distance_Å": 0.45, "r²SCAN_eV": {"double_zeta": 3076.9, "triple_zeta": 3041.8, "quadruple_zeta": 3038.5}, "triple_over_quadruple_in_%": 0.1}, {"distance_Å": 0.8, "r²SCAN_eV": {"double_zeta": 370.8, "triple_zeta": 362.1, "quadruple_zeta": 361.0}, "triple_over_quadruple_in_%": 0.3}, {"distance_Å": 1.2, "r²SCAN_eV": {"double_zeta": 39.75, "triple_zeta": 38.95, "quadruple_zeta": 38.72}, "triple_over_quadruple_in_%": 0.6}, {"distance_Å": 1.5, "r²SCAN_eV": {"double_zeta": 4.745, "triple_zeta": 4.609, "quadruple_zeta": 4.516}, "triple_over_quadruple_in_%": 2.1}], "against_VASP": {"about": "How close VASP's PAW files can come. These are other runs than those above: r²SCAN without spin and with Fermi smearing of 0.3 eV, for the pair and its atoms, so that both codes treat spin and occupations alike. The values are free energies. VASP had its PBE-made files, a cubic box of 11 Å and the stated cutoff. Its error is against PySCF with all electrons, and includes those of its frozen cores, its overlapping spheres, its cutoff and its box, and that of PySCF's basis. The box's reached 3.5% in tests with Cs, at 3 eV. VASP's error is given as a percentage only where the all-electron repulsion is over 3 eV. A null is a run that didn't converge or finish, as VASP's may not where its spheres overlap far.", "values": [{"distance_Å": 1.0, "all_electrons_eV": 113.4, "VASP_eV": {"Cr and Ta at 400 eV": 24.36, "Cr_pv and Ta_pv at 400 eV": 142.1, "Cr_sv_GW and Ta_sv_GW at 900 eV": 130.2}, "error_in_%": {"Cr and Ta at 400 eV": -78.5, "Cr_pv and Ta_pv at 400 eV": 25.3, "Cr_sv_GW and Ta_sv_GW at 900 eV": 14.7}}, {"distance_Å": 1.1, "all_electrons_eV": 63.26, "VASP_eV": {"Cr and Ta at 400 eV": 9.039, "Cr_pv and Ta_pv at 400 eV": 85.26, "Cr_sv_GW and Ta_sv_GW at 900 eV": 72.99}, "error_in_%": {"Cr and Ta at 400 eV": -85.7, "Cr_pv and Ta_pv at 400 eV": 34.8, "Cr_sv_GW and Ta_sv_GW at 900 eV": 15.4}}, {"distance_Å": 1.2, "all_electrons_eV": 33.33, "VASP_eV": {"Cr and Ta at 400 eV": -0.288, "Cr_pv and Ta_pv at 400 eV": 46.94, "Cr_sv_GW and Ta_sv_GW at 900 eV": 37.97}, "error_in_%": {"Cr and Ta at 400 eV": -100.9, "Cr_pv and Ta_pv at 400 eV": 40.8, "Cr_sv_GW and Ta_sv_GW at 900 eV": 13.9}}, {"distance_Å": 1.3, "all_electrons_eV": 15.39, "VASP_eV": {"Cr and Ta at 400 eV": -5.518, "Cr_pv and Ta_pv at 400 eV": 22.78, "Cr_sv_GW and Ta_sv_GW at 900 eV": 17.29}, "error_in_%": {"Cr and Ta at 400 eV": -135.9, "Cr_pv and Ta_pv at 400 eV": 48.0, "Cr_sv_GW and Ta_sv_GW at 900 eV": 12.3}}, {"distance_Å": 1.4, "all_electrons_eV": 4.861, "VASP_eV": {"Cr and Ta at 400 eV": -8.051, "Cr_pv and Ta_pv at 400 eV": 8.618, "Cr_sv_GW and Ta_sv_GW at 900 eV": 5.601}, "error_in_%": {"Cr and Ta at 400 eV": -265.6, "Cr_pv and Ta_pv at 400 eV": 77.3, "Cr_sv_GW and Ta_sv_GW at 900 eV": 15.2}}, {"distance_Å": 1.5, "all_electrons_eV": -1.093, "VASP_eV": {"Cr and Ta at 400 eV": -8.982, "Cr_pv and Ta_pv at 400 eV": 0.808, "Cr_sv_GW and Ta_sv_GW at 900 eV": -0.76}}, {"distance_Å": 1.6, "all_electrons_eV": -4.336, "VASP_eV": {"Cr and Ta at 400 eV": -9.085, "Cr_pv and Ta_pv at 400 eV": -3.311, "Cr_sv_GW and Ta_sv_GW at 900 eV": -4.158}}, {"distance_Å": 1.8, "all_electrons_eV": -6.731, "VASP_eV": {"Cr and Ta at 400 eV": -8.359, "Cr_pv and Ta_pv at 400 eV": -6.347, "Cr_sv_GW and Ta_sv_GW at 900 eV": -6.678}}, {"distance_Å": 2.0, "all_electrons_eV": -6.615, "VASP_eV": {"Cr and Ta at 400 eV": -7.137, "Cr_pv and Ta_pv at 400 eV": -6.431, "Cr_sv_GW and Ta_sv_GW at 900 eV": -6.585}}, {"distance_Å": 2.2, "all_electrons_eV": null, "VASP_eV": {"Cr and Ta at 400 eV": -5.805, "Cr_pv and Ta_pv at 400 eV": -5.534, "Cr_sv_GW and Ta_sv_GW at 900 eV": -5.614}}]}, "notes_on_the_results": {"doubts": ["At 1.4, 1.5, 1.6, 1.8, 2 Å a coupled-cluster amplitude is over 0.25, so one determinant describes the pair poorly, and MP2 and CCSD(T) are less sure there.", "At 1.2, 1.3, 1.4, 1.5, 1.6 Å MP2 is over 1.5 eV and over 10% from CCSD(T), so its second order isn't enough there."]}, "run_times": ["a free atom's levels in PySCF, in r²SCAN and then Hartree–Fock, to choose its frozen core, 2 runs (1 atoms): 7 to 37 s each on 16 vCPUs (AMD EPYC).", "all-electron runs of a free atom in PySCF: a search of its configurations in r²SCAN, and then LDA, PBE0, ωB97M-V, Hartree–Fock, MP2 and CCSD(T), 2 runs (1 atoms): 36 to 904 s each on 16 vCPUs (AMD EPYC).", "all-electron runs of the pair at each distance in PySCF: a search of its configurations in r²SCAN, and then LDA, PBE0, ωB97M-V, Hartree–Fock, MP2 and CCSD(T) (2 atoms): 17,521 s on 32 vCPUs (Intel Xeon).", "a search of the pair's configurations, in all-electron Hartree–Fock in PySCF (2 atoms): 6,481 s on 16 vCPUs (Intel Xeon).", "all-electron runs of a free atom in PySCF, from each high-spin filling of its s and d orbitals: r²SCAN, LDA, PBE0, ωB97M-V, Hartree–Fock, MP2 and CCSD(T), 2 runs (1 atoms): 90 to 294 s each on 16 vCPUs (AMD EPYC).", "all-electron r²SCAN single points without spin in PySCF, of the pair and its atoms (2 atoms): 360 s on 16 vCPUs (AMD EPYC)."]}